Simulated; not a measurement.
{"series": "Ions by the loss of Cp from MoCp2Hₙ, in the gas", "what_changes": "the number of H ligands, n", "about": "These values are gathered from the members' own records, and the series may have further members that aren't given here. A pair of members is compared in the methods that have both. The methods disagree on it if two put it in opposite orders, each by more than any stated margin, and it's otherwise too close to tell if one is within that margin. Signs are counted likewise. A percentage is null where the mean size is within the margin. Agreement between methods doesn't show that they're right.", "quantities": [{"quantity": "the threshold at 0 K of dissociative attachment, with the electron on what is lost, in eV", "methods_and_checks": ["A threshold is the least energy that an electron has to bring for the parts at rest, with no barrier or resonance calculated, and a negative one means that the step gives out energy. Single points in PySCF, in a triple-zeta basis with diffuse functions (quadruple zeta for CCSD(T)), on ωB97X-D3(BJ) structures, with a shared spin–orbit shift and, unless the value is vertical, zero-point energy. A member may never have been made. Each ion has the lowest form that any start reached. Other isomers weren't searched for, and may lie lower. Thresholds of attachment aren't checked against measurements."], "members": [{"member": "e⁻ + MoCp2 → MoCp + Cp⁻", "ωB97M-V": 3.65, "PBE0-D3(BJ)": 3.58, "r²SCAN-D4": 3.45, "B2GP-PLYP-D3(BJ)": 3.86}, {"member": "e⁻ + MoCp2H → MoCpH + Cp⁻", "note": "The quintet of MoCpH lies too close to its triplet to be sure of its spin.", "ωB97M-V": 3.15, "PBE0-D3(BJ)": 3.16, "r²SCAN-D4": 3.13, "B2GP-PLYP-D3(BJ)": 3.4}, {"member": "e⁻ + MoCp2H2 → MoCpH2 + Cp⁻", "ωB97M-V": 3.11, "PBE0-D3(BJ)": 3.15, "r²SCAN-D4": 3.08, "B2GP-PLYP-D3(BJ)": 3.64}], "agreement": {"margin": 0.05, "all methods": {"on_each_member's_sign": {"agree": 3, "disagree": 0}, "on_each_pair's_order": {"agree": 2, "disagree": 0, "too_close_to_tell": 1}}, "PBE0-D3(BJ) against ωB97M-V": {"on_each_member's_sign": {"agree": 3, "disagree": 0}, "on_each_pair's_order": {"agree": 2, "disagree": 0, "too_close_to_tell": 1}, "mean_difference": -0.00667, "mean_absolute_difference_as_percent_of_the_mean_size": 1.2, "mean_absolute_difference_in_changes_between_members_as_percent_of_their_mean_size": 20.4}, "r²SCAN-D4 against ωB97M-V": {"on_each_member's_sign": {"agree": 3, "disagree": 0}, "on_each_pair's_order": {"agree": 2, "disagree": 0, "too_close_to_tell": 1}, "mean_difference": -0.0833, "mean_absolute_difference_as_percent_of_the_mean_size": 2.5, "mean_absolute_difference_in_changes_between_members_as_percent_of_their_mean_size": 33.3}, "B2GP-PLYP-D3(BJ) against ωB97M-V": {"on_each_member's_sign": {"agree": 3, "disagree": 0}, "on_each_pair's_order": {"agree": 2, "disagree": 0, "too_close_to_tell": 1}, "mean_difference": 0.33, "mean_absolute_difference_as_percent_of_the_mean_size": 10.0, "mean_absolute_difference_in_changes_between_members_as_percent_of_their_mean_size": 59.3}}}, {"quantity": "the threshold at 0 K of dissociative ionisation, in eV", "methods_and_checks": ["A threshold is the least energy that an electron has to bring for the parts at rest, with no barrier or resonance calculated, and a negative one means that the step gives out energy. Single points in PySCF, in a triple-zeta basis with diffuse functions (quadruple zeta for CCSD(T)), on ωB97X-D3(BJ) structures, with a shared spin–orbit shift and, unless the value is vertical, zero-point energy. A member may never have been made. Each ion has the lowest form that any start reached. Other isomers weren't searched for, and may lie lower. The check that follows covers only the members that are marked as within it. On 16 measured thresholds of dissociative ionisation (of halomethanes, three hydrides and three carbonyls), ωB97M-V is off by a mean of 0.25 eV (2.1%), which passes the limit of 3% that was set beforehand, as do its trends."], "members": [{"member": "e⁻ + MoCp2 → MoCp⁺ + Cp + 2 e⁻", "ωB97M-V": 11.18, "PBE0-D3(BJ)": 11.1, "r²SCAN-D4": 11.06, "B2GP-PLYP-D3(BJ)": 11.33}, {"member": "e⁻ + MoCp2H → MoCpH⁺ + Cp + 2 e⁻", "ωB97M-V": 11.26, "PBE0-D3(BJ)": 11.16, "r²SCAN-D4": 11.08, "B2GP-PLYP-D3(BJ)": 11.59}, {"member": "e⁻ + MoCp2H2 → MoCpH2⁺ (rearranged) + Cp + 2 e⁻", "note": "MoCpH2⁺ has 1 new H–H contact at a bonding distance (0.88 Å). So this value isn't comparable with an intact ion's. ", "ωB97M-V": 11.53, "PBE0-D3(BJ)": 11.5, "r²SCAN-D4": 11.51, "B2GP-PLYP-D3(BJ)": 12.04}], "agreement": {"margin": 0.05, "all methods": {"on_each_member's_sign": {"agree": 3, "disagree": 0}, "on_each_pair's_order": {"agree": 2, "disagree": 0, "too_close_to_tell": 1}}, "PBE0-D3(BJ) against ωB97M-V": {"on_each_member's_sign": {"agree": 3, "disagree": 0}, "on_each_pair's_order": {"agree": 3, "disagree": 0}, "mean_difference": -0.07, "mean_absolute_difference_as_percent_of_the_mean_size": 0.6, "mean_absolute_difference_in_changes_between_members_as_percent_of_their_mean_size": 20.0}, "r²SCAN-D4 against ωB97M-V": {"on_each_member's_sign": {"agree": 3, "disagree": 0}, "on_each_pair's_order": {"agree": 2, "disagree": 0, "too_close_to_tell": 1}, "mean_difference": -0.107, "mean_absolute_difference_as_percent_of_the_mean_size": 0.9, "mean_absolute_difference_in_changes_between_members_as_percent_of_their_mean_size": 45.7}, "B2GP-PLYP-D3(BJ) against ωB97M-V": {"on_each_member's_sign": {"agree": 3, "disagree": 0}, "on_each_pair's_order": {"agree": 3, "disagree": 0}, "mean_difference": 0.33, "mean_absolute_difference_as_percent_of_the_mean_size": 2.9, "mean_absolute_difference_in_changes_between_members_as_percent_of_their_mean_size": 102.9}}}, {"quantity": "the threshold at 0 K of dissociative attachment, with the electron on what remains, in eV", "methods_and_checks": ["A threshold is the least energy that an electron has to bring for the parts at rest, with no barrier or resonance calculated, and a negative one means that the step gives out energy. Single points in PySCF, in a triple-zeta basis with diffuse functions (quadruple zeta for CCSD(T)), on ωB97X-D3(BJ) structures, with a shared spin–orbit shift and, unless the value is vertical, zero-point energy. A member may never have been made. Each ion has the lowest form that any start reached. Other isomers weren't searched for, and may lie lower. Thresholds of attachment aren't checked against measurements."], "members": [{"member": "e⁻ + MoCp2 → MoCp⁻ + Cp", "ωB97M-V": 4.49, "PBE0-D3(BJ)": 4.34, "r²SCAN-D4": 4.07, "B2GP-PLYP-D3(BJ)": 4.75}, {"member": "e⁻ + MoCp2H → MoCpH⁻ + Cp", "ωB97M-V": 4.09, "PBE0-D3(BJ)": 4.02, "r²SCAN-D4": 3.81, "B2GP-PLYP-D3(BJ)": 4.51}, {"member": "e⁻ + MoCp2H2 → MoCpH2⁻ + Cp", "note": "The double hybrid lies 0.62 eV outside the other functionals' range for this value. Either side may be wrong, as where one determinant describes a species badly.", "ωB97M-V": 3.77, "PBE0-D3(BJ)": 3.81, "r²SCAN-D4": 3.64, "B2GP-PLYP-D3(BJ)": 4.43}], "agreement": {"margin": 0.05, "all methods": {"on_each_member's_sign": {"agree": 3, "disagree": 0}, "on_each_pair's_order": {"agree": 3, "disagree": 0}}, "PBE0-D3(BJ) against ωB97M-V": {"on_each_member's_sign": {"agree": 3, "disagree": 0}, "on_each_pair's_order": {"agree": 3, "disagree": 0}, "mean_difference": -0.06, "mean_absolute_difference_as_percent_of_the_mean_size": 2.1, "mean_absolute_difference_in_changes_between_members_as_percent_of_their_mean_size": 26.4}, "r²SCAN-D4 against ωB97M-V": {"on_each_member's_sign": {"agree": 3, "disagree": 0}, "on_each_pair's_order": {"agree": 3, "disagree": 0}, "mean_difference": -0.277, "mean_absolute_difference_as_percent_of_the_mean_size": 6.7, "mean_absolute_difference_in_changes_between_members_as_percent_of_their_mean_size": 40.3}, "B2GP-PLYP-D3(BJ) against ωB97M-V": {"on_each_member's_sign": {"agree": 3, "disagree": 0}, "on_each_pair's_order": {"agree": 3, "disagree": 0}, "mean_difference": 0.447, "mean_absolute_difference_as_percent_of_the_mean_size": 10.9, "mean_absolute_difference_in_changes_between_members_as_percent_of_their_mean_size": 55.6}}}]}